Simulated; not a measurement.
{"formula": "SrPd5As2", "space_group": "Immm", "property": "optical response and colour of a metal", "method": {"name": "r²SCAN", "program": "dft", "known_error": "In our tests on 21 metals, its reflectance near 633 nm missed the measured one by 4 percentage points in the median, but by 19 to 28 in copper, TiN and AuAl₂, and in an earlier test by 38 in VN."}, "notes": ["The spectrum is that of independent particles, without local fields or spin–orbit coupling. The free electrons' damping isn't calculated, but taken as 0.1 eV. The transitions between bands are smeared by 0.1 eV, and their lifetimes, which would smooth peaks and dips, are left out.", "A reflectance is a flat surface's at normal incidence, and the colour is that of its mirror reflection in daylight. They and ε are means over polarisations. The film is free-standing and has that mean ε, and the sunlight is AM1.5G. The sphere is far smaller than the wavelength, and a value for a range is a mean over photon energy.", "The lowest plasmon is taken as the first energy at which ε₁ rises through zero with an ε₂ under 2, or under 5 if that zero is sharp. The strongest peak of energy loss can lie far higher. Over 8 eV ε₁ often grazes zero, so the plasmon can be many eV wide, and another zero could have counted. Its energy hasn't been tested against measurement."], "structure": {"cell": {"a": 4.145, "b": 7.198, "c": 9.719}, "sites": [["Sr", "2a", 0, 0, 0], ["Pd", "2d", 0.5, 0, 0.5], ["Pd", "8l", 0, 0.1912, 0.3473], ["As", "4j", 0.5, 0, 0.253]], "relaxed_in": "r²SCAN", "starting_structure": "a calculated one from the Alexandria database"}, "values": {"unscreened_plasma_energy_of_free_electrons_eV": 3.26, "least_unscreened_plasma_energy_over_polarisations_eV": 2.93, "polarisation_of_plasmon_and_onset": "along b", "lowest_plasmon_eV": 14.44, "interband_onset_eV": null, "reflectance_percent": {"450 nm": 45, "550 nm": 48, "633 nm": 49, "650 nm": 49}, "permittivity_at_633_nm": {"ε1": -0.44, "ε2": 14}, "interband_ε2": {"0.5 eV": 86, "0.75 eV": 37, "1 eV": 22, "1.25 eV": 16, "1.5 eV": 14, "2 eV": 14, "3 eV": 9.3, "5 eV": 5.1}, "plasmonic_quality_−ε1/ε2_at_633_nm": 0.03, "colour_CIELAB": {"L*": 75, "a*": 0, "b*": 4, "C*": 4}, "sunlight_absorbed_by_an_opaque_piece_percent": 45, "daylight_through_a_10_nm_film_percent": 34, "width_of_hyperbolic_range_eV": 0.0, "absorption_of_a_small_sphere_in_water_um2_per_um3": {"400 to 700 nm": 22, "700 to 1350 nm": 8.1}, "mean_interband_ε2_from_800_to_2500_nm": 29}, "ground_state": {"method": "r²SCAN", "program": "dft", "energy_above_hull_meV_per_atom": 13, "magnetic_order": "none"}, "notes_on_the_results": {"notes": ["The free electrons' plasma energy is 3.26 eV (3.1 along a, 3.7 along b and 2.9 along c). The plasmon is given for light polarised along b, where the crystal conducts best. That polarisation's ε₁ first rises through zero at 2.86 eV, but with an ε₂ of 10 that is too damped to count as a plasmon. The lowest zero that is sharp, or has little loss, is the plasmon at 14.44 eV.", "For light polarised along b, the ε₂ of the transitions between bands is already over 1 at 0.3 eV, the lowest energy that is looked at, so no onset is given. A clear window, in which it stays under 1 just above the plasmon, is looked for only where the plasmon lies under 5 eV.", "At 633 nm, by axis, ε is 2.1 + 13i along a, −2.4 + 15i along b and −1.1 + 14i along c. Depending on the polarisation, it reflects 44% along a, 52% along b and 49% along c, a contrast of 8 points.", "The absorption of a small sphere of it in water has no strong, clear peak between 0.5 and 5 eV, but rises to 64 μm² per μm³ by 5 eV. The sphere's plasmon needs ε₁ near −3.5 and a small ε₂.", "From 2.86 eV to 4.52 eV, ε₁ is negative for one polarisation and positive for another, and that is the widest of several such stretches. But to count as hyperbolic it has to be larger in size than ε₂ in both, and no such range is 0.05 eV wide. Within that stretch it comes nearest at 4.21 eV, where ε is 0.62 + 6.8i along a, −1.0 + 5.5i along b and 0.93 + 4.8i along c."]}, "run_times": {"this_property": ["r²SCAN single point with independent-particle optics (8 atoms, 432 k-points, 73 empty bands, k·p interpolation between the k-points): 53 min on 4 vCPUs (AMD EPYC)."]}}